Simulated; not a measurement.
{"material": "HfRu on Ge(001)", "family": "metallic compounds on silicon and germanium", "design": {"semiconductor": "Ge", "face": "(001)", "contact": "HfRu"}, "name": "HfRu on Ge(001)", "semiconductor": "Ge", "semiconductor_face": "(001)", "contact": "HfRu", "contact_structure": "relaxed from COD 1538250", "contact_space_group": "Pm-3m", "spin": "none, so any magnetic order is left out", "terminating_element": null, "segregated_element": null, "method": "Periodic cells of alternating semiconductor and contact, each with two interfaces and its own orientation of the contact, which takes the strain. The learned potential PET-MAD chose each cell's endings and arrangement. Our DFT code then relaxed all but the semiconductor's middle in r²SCAN (PAW, 480 eV). A barrier joins r²SCAN's Fermi level to the bulk's HSE06 band edges through the electrostatic potential in that middle, with spin–orbit coupling in the valence edge. It and the interface energy are means of the cell's two interfaces. The interface energy is against the bulk semiconductor and the strained contact, whose strain energy is the learned potential's, at the chemical potentials given, which are in the middle of any range that is left free, and against the pure element for any added atoms. That with no reservoir has each cell at the potentials that favour it least, of those that the two crystals allow. A relaxation has settled once its forces are under 0.12 eV/Å and the next step promises under 0.03 eV, or once they are under 0.35 eV/Å and two steps have gained under 0.03 eV.", "check_against_measurements": {"summary": "This method failed its comparison with measurements on such contacts. Against published barriers of 12 compound contacts on Si and Ge, half of them sputtered nitrides and most with one reading, it was 0.30 eV off (root mean square). The difference between two contacts was 0.36 eV off, which is worse than the 0.26 eV of predicting none, and had the right sign in only 7 of 18 pairs that differ by 0.2 eV or more. Three of the nitrides, including the worst miss, had an amorphous layer at the interface, which the calculation lacks, but it fails without them too. SiGe and interface energies are unchecked. So these values are this method's, and aren't known to be a real contact's.", "properties": {}}, "known_limit": "In the comparison with measurements, six of the seven contacts on Ge whose electron barriers were calculated under 0.35 eV measure 0.49 to 0.60 eV. So a low calculated electron barrier on Ge, or a high one for holes, is probably not a real contact's.", "notes": ["every interface is clean and at 0 K; the search lets the outer 3 to 4 Å of each crystal mix, which for a reactive metal can take up most or all of the contact, as that may be only 11 Å thick", "the search is short and can miss the lowest arrangement, and the barriers have no image lowering or band bending", "the k-mesh is shifted to leave out the zone's centre, so states at a band's very edge aren't sampled; a negative barrier means that the Fermi level lies in the band, and its size is rough", "VASP supplied the band edges' small steps from the k-mesh to the true extrema, and the spin–orbit shift"], "caution": "Some of these results are doubtful; see the notes after them.", "electron_barrier_eV": 0.53, "hole_barrier_eV": 0.12, "hse06_band_gap_eV": 0.65, "interface_energy_J_per_m2": 1.16, "interface_energy_with_no_reservoir_J_per_m2": 1.42, "values_are": "means over the cells", "cells_without_a_result": 0, "barrier_standard_error_eV": 0.12, "barrier_standard_error_is": "from these cells' scatter", "chemical_potentials_against_the_elements_eV": {"Ge": 0.0, "Hf": -0.86, "Ru": -0.86}, "cells": [{"contact_face": "(111)", "contact_strains_percent": [5.4, 1.4], "area_angstrom2": 96.6, "formula": "Ge106Hf35Ru40", "electron_barrier_eV": 0.65, "hole_barrier_eV": -0.0, "interface_energy_J_per_m2": 1.0, "k_mesh": [4, 2, 1], "largest_force_eV_per_angstrom": 0.077, "relaxation_settled": true, "thickest_mixed_layer_angstrom": 0.0, "contact_atoms": 75, "contact_atoms_over_3.6_angstrom_from_the_semiconductors": 45, "structure_from_the_learned_potential": {"lattice_angstrom": [[-8.027, 0.0, 0.0], [-4.013, -12.04, 0.0], [0.243, -3.608, 38.544]], "species": ["Hf", "Hf", "Hf", "Hf", "Hf", "Ru", "Ru", "Ru", "Ru", "Ru", "Hf", "Hf", "Hf", "Hf", "Hf", "Ru", "Ru", "Ru", "Ru", "Ru", "Ge", "Ge", "Ge", "Ge", "Ge", "Ge", "Ge", "Ge", "Ge", "Ge", "Ge", "Ge", "Ge", "Ge", "Ge", "Ge", "Ge", "Ge", "Ge", "Ge", "Ge", "Ge", "Ge", "Ge", "Ge", "Ge", "Ge", "Ge", "Ge", "Ge", "Ge", "Ge", "Ge", "Ge", "Ge", "Ge", "Ge", "Ge", "Ge", "Ge", "Ge", "Ge", "Ge", "Ge", "Ge", "Ge", "Ge", "Ge", "Ge", "Ge", "Ge", "Ge", "Ge", "Ge", "Ge", "Ge", "Ge", "Ge", "Ge", "Ge", "Ge", "Ge", "Ge", "Ge", "Ge", "Ge", "Ge", "Ge", "Ge", "Ge", "Ge", "Ge", "Ge", "Ge", "Ge", "Ge", "Ge", "Ge", "Ge", "Ge", "Ge", "Ge", "Ge", "Ge", "Ge", "Ge", "Ge", "Ge", "Ge", "Ge", "Ge", "Ge", "Ge", "Ge", "Ge", "Ge", "Ge", "Ge", "Ge", "Ge", "Ge", "Ge", "Ge", "Ge", "Ge", "Ge", "Ru", "Ru", "Ru", "Ru", "Ru", "Hf", "Hf", "Hf", "Hf", "Hf", "Ru", "Ru", "Ru", "Ru", "Ru", "Hf", "Hf", "Hf", "Hf", "Hf", "Ru", "Ru", "Ru", "Ru", "Ru", "Hf", "Hf", "Hf", "Hf", "Hf", "Ru", "Ru", "Ru", "Ru", "Ru", "Hf", "Hf", "Hf", "Hf", "Hf", "Ru", "Ru", "Ru", "Ru", "Ru", "Hf", "Hf", "Hf", "Hf", "Hf", "Ru", "Ru", "Ru", "Ru", "Ru"], "cartesian_positions_angstrom": [[-7.524, -2.412, -16.335], [-3.509, -9.619, -16.338], [-3.522, 0.004, -16.328], [-3.528, -4.793, -16.31], [-7.541, -7.239, -16.312], [-8.873, -9.658, -15.462], [-4.862, -2.371, -15.459], [-4.845, -7.227, -15.422], [-8.858, -4.803, -15.42], [-0.815, 0.006, -15.431], [-6.25, -4.924, -14.374], [-2.234, -2.317, -14.413], [-6.245, -9.71, -14.416], [-10.264, -7.106, -14.375], [-6.158, 0.006, -14.383], [-7.495, -2.424, -13.702], [-3.482, -9.601, -13.705], [-7.477, -7.371, -13.678], [-3.465, -4.656, -13.677], [-3.435, 0.009, -13.579], [-9.036, -9.286, -13.038], [-5.026, -2.744, -13.036], [-0.886, 0.008, -12.962], [-5.004, -7.659, -12.933], [-9.017, -4.364, -12.93], [-8.019, -6.171, -11.565], [-4.006, -5.858, -11.563], [-3.951, -10.25, -11.37], [-7.967, -1.777, -11.368], [-3.953, -1.32, -11.33], [-7.966, -10.704, -11.328], [-10.038, -6.16, -10.089], [-6.025, -5.867, -10.088], [-5.99, -10.039, -9.98], [-1.98, -1.99, -9.981], [-9.987, -10.221, -9.884], [-5.973, -1.806, -9.885], [-2.013, -4.089, -8.647], [-6.024, -7.938, -8.647], [-10.022, -8.098, -8.592], [-6.009, -3.929, -8.593], [-1.97, 0.006, -8.496], [-6.033, 0.006, -8.301], [-8.036, -4.001, -7.171], [-4.022, -8.031, -7.17], [-3.999, -4.017, -7.156], [-8.011, -8.015, -7.156], [-7.973, -12.035, -7.037], [-0.038, 0.004, -6.996], [-8.026, -6.007, -5.712], [-8.041, -2.038, -5.666], [-4.013, -6.025, -5.712], [-3.997, -2.031, -5.677], [-8.011, -10.002, -5.676], [-4.027, -9.995, -5.665], [-6.02, -10.033, -4.257], [-6.02, -6.02, -4.257], [-10.033, -10.033, -4.257], [-2.007, -6.02, -4.257], [-2.007, -2.007, -4.257], [-6.02, -2.007, -4.257], [-6.02, -8.027, -2.838], [-6.02, -4.013, -2.838], [-10.033, -8.027, -2.838], [-2.007, -4.013, -2.838], [-2.007, 0.0, -2.838], [-6.02, 0.0, -2.838], [-4.013, -12.04, -1.419], [-4.013, -8.027, -1.419], [-8.027, -12.04, -1.419], [-8.027, -8.027, -1.419], [-8.027, -4.013, -1.419], [-4.013, -4.013, -1.419], [-4.013, -10.033, 0.0], [-4.013, -6.02, 0.0], [-8.027, -10.033, 0.0], [-8.027, -6.02, 0.0], [-8.027, -2.007, 0.0], [-4.013, -2.007, 0.0], [-6.02, -2.007, 1.419], [-10.033, -10.033, 1.419], [-2.007, -2.007, 1.419], [-6.02, -10.033, 1.419], [-6.02, -6.02, 1.419], [-2.007, -6.02, 1.419], [-6.02, 0.0, 2.838], [-10.033, -8.027, 2.838], [-2.007, 0.0, 2.838], [-6.02, -8.027, 2.838], [-6.02, -4.013, 2.838], [-2.007, -4.013, 2.838], [-4.013, -4.013, 4.257], [-8.027, -12.04, 4.257], [-8.027, -4.013, 4.257], [-4.013, -12.04, 4.257], [-4.013, -8.027, 4.257], [-8.027, -8.027, 4.257], [-4.026, -2.006, 5.718], [-8.018, -10.026, 5.726], [-8.019, -2.015, 5.726], [-4.025, -10.035, 5.717], [-4.062, -6.021, 5.635], [-7.989, -6.021, 5.608], [-10.022, -6.023, 6.9], [-6.052, -6.025, 7.093], [-2.016, -2.087, 7.155], [-10.042, -9.96, 7.154], [-6.017, -1.928, 7.211], [-6.015, -10.12, 7.209], [-10.079, -7.847, 8.466], [-2.052, -4.202, 8.468], [-6.043, -8.031, 8.563], [-6.044, -4.021, 8.564], [-2.0, -0.152, 8.653], [-10.027, -11.896, 8.655], [-8.086, -7.824, 9.946], [-4.072, -7.353, 9.906], [-4.073, -4.696, 9.907], [-8.085, -4.232, 9.948], [-4.021, -11.886, 10.13], [-4.02, -0.161, 10.13], [-7.038, -10.401, 11.505], [-7.041, -1.647, 11.504], [-7.141, -6.033, 11.531], [-3.001, -3.272, 11.606], [-3.006, -8.773, 11.615], [-4.59, -6.034, 12.154], [-4.564, -1.363, 12.248], [-4.563, -10.694, 12.253], [-8.56, -8.461, 12.282], [-8.559, -3.595, 12.28], [-9.894, -6.023, 12.958], [-5.795, -3.701, 12.985], [-9.805, -10.951, 12.95], [-5.796, -8.352, 12.991], [-1.778, -1.096, 12.949], [-7.213, -6.024, 14.003], [-7.198, -10.831, 13.998], [-7.199, -1.216, 13.995], [-3.17, -3.649, 14.032], [-3.171, -8.401, 14.038], [-4.5, -1.225, 14.882], [-4.5, -10.821, 14.888], [-4.506, -6.024, 14.902], [-8.53, -3.607, 14.911], [-8.532, -8.438, 14.914], [-9.876, -10.849, 15.781], [-5.865, -8.416, 15.804], [-9.878, -6.022, 15.791], [-5.863, -3.628, 15.797], [-1.849, -1.194, 15.779], [-3.199, -3.616, 16.741], [-7.209, -1.199, 16.724], [-7.212, -10.841, 16.728], [-3.2, -8.426, 16.748], [-7.218, -6.022, 16.738], [-4.547, -1.205, 17.641], [-4.548, -10.833, 17.649], [-8.563, -8.433, 17.656], [-4.548, -6.021, 17.65], [-8.562, -3.609, 17.649], [-9.911, -6.019, 18.561], [-5.9, -3.608, 18.558], [-1.883, -1.198, 18.553], [-9.912, -10.834, 18.56], [-5.903, -8.429, 18.567], [-3.238, -3.609, 19.469], [-7.249, -1.197, 19.465], [-7.251, -10.836, 19.471], [-3.239, -8.424, 19.479], [-7.25, -6.021, 19.471], [-8.602, -8.429, 20.397], [-4.587, -6.012, 20.377], [-8.594, -3.606, 20.382], [-4.585, -1.202, 20.373], [-4.587, -10.827, 20.392], [-9.95, -5.999, 21.321], [-5.934, -3.606, 21.328], [-1.921, -1.212, 21.316], [-9.949, -10.818, 21.338], [-5.937, -8.434, 21.341]]}, "structure_relaxed_in_r2scan": {"lattice_angstrom": [[-8.027, 0.0, 0.0], [-4.013, -12.04, 0.0], [0.259, -3.617, 38.49]], "species": ["Hf", "Hf", "Hf", "Hf", "Hf", "Ru", "Ru", "Ru", "Ru", "Ru", "Hf", "Hf", "Hf", "Hf", "Hf", "Ru", "Ru", "Ru", "Ru", "Ru", "Ge", "Ge", "Ge", "Ge", "Ge", "Ge", "Ge", "Ge", "Ge", "Ge", "Ge", "Ge", "Ge", "Ge", "Ge", "Ge", "Ge", "Ge", "Ge", "Ge", "Ge", "Ge", "Ge", "Ge", "Ge", "Ge", "Ge", "Ge", "Ge", "Ge", "Ge", "Ge", "Ge", "Ge", "Ge", "Ge", "Ge", "Ge", "Ge", "Ge", "Ge", "Ge", "Ge", "Ge", "Ge", "Ge", "Ge", "Ge", "Ge", "Ge", "Ge", "Ge", "Ge", "Ge", "Ge", "Ge", "Ge", "Ge", "Ge", "Ge", "Ge", "Ge", "Ge", "Ge", "Ge", "Ge", "Ge", "Ge", "Ge", "Ge", "Ge", "Ge", "Ge", "Ge", "Ge", "Ge", "Ge", "Ge", "Ge", "Ge", "Ge", "Ge", "Ge", "Ge", "Ge", "Ge", "Ge", "Ge", "Ge", "Ge", "Ge", "Ge", "Ge", "Ge", "Ge", "Ge", "Ge", "Ge", "Ge", "Ge", "Ge", "Ge", "Ge", "Ge", "Ge", "Ge", "Ru", "Ru", "Ru", "Ru", "Ru", "Hf", "Hf", "Hf", "Hf", "Hf", "Ru", "Ru", "Ru", "Ru", "Ru", "Hf", "Hf", "Hf", "Hf", "Hf", "Ru", "Ru", "Ru", "Ru", "Ru", "Hf", "Hf", "Hf", "Hf", "Hf", "Ru", "Ru", "Ru", "Ru", "Ru", "Hf", "Hf", "Hf", "Hf", "Hf", "Ru", "Ru", "Ru", "Ru", "Ru", "Hf", "Hf", "Hf", "Hf", "Hf", "Ru", "Ru", "Ru", "Ru", "Ru"], "cartesian_positions_angstrom": [[-7.538, -2.413, -16.339], [-3.522, -9.617, -16.344], [-3.528, 0.006, -16.346], [-3.548, -4.805, -16.299], [-7.559, -7.227, -16.306], [-8.872, -9.677, -15.48], [-4.859, -2.35, -15.473], [-4.858, -7.214, -15.429], [-8.873, -4.819, -15.425], [-0.848, 0.004, -15.477], [-6.267, -4.928, -14.347], [-2.239, -2.314, -14.428], [-6.25, -9.713, -14.433], [-10.276, -7.106, -14.35], [-6.158, 0.007, -14.403], [-7.5, -2.398, -13.707], [-3.485, -9.627, -13.709], [-7.488, -7.412, -13.687], [-3.478, -4.619, -13.682], [-3.444, 0.008, -13.616], [-9.074, -9.313, -13.038], [-5.066, -2.723, -13.032], [-0.869, 0.007, -12.996], [-5.012, -7.68, -12.911], [-9.029, -4.344, -12.907], [-8.027, -6.149, -11.563], [-4.012, -5.879, -11.558], [-3.953, -10.31, -11.351], [-7.966, -1.716, -11.349], [-3.955, -1.278, -11.31], [-7.97, -10.748, -11.305], [-10.039, -6.164, -10.083], [-6.027, -5.866, -10.084], [-5.989, -10.049, -9.966], [-1.977, -1.981, -9.967], [-9.99, -10.203, -9.878], [-5.974, -1.828, -9.879], [-2.015, -4.092, -8.644], [-6.028, -7.938, -8.644], [-10.032, -8.086, -8.57], [-6.02, -3.945, -8.57], [-1.955, 0.004, -8.482], [-6.009, 0.004, -8.3], [-8.048, -3.993, -7.161], [-4.034, -8.041, -7.161], [-3.996, -4.015, -7.153], [-8.009, -8.019, -7.152], [-7.956, -12.037, -7.028], [-0.02, 0.002, -6.993], [-8.027, -6.009, -5.714], [-8.039, -2.036, -5.662], [-4.014, -6.026, -5.714], [-3.997, -2.033, -5.676], [-8.01, -10.002, -5.676], [-4.026, -9.999, -5.662], [-6.02, -10.033, -4.257], [-6.02, -6.02, -4.257], [-10.033, -10.033, -4.257], [-2.007, -6.02, -4.257], [-2.007, -2.007, -4.257], [-6.02, -2.007, -4.257], [-6.02, -8.027, -2.838], [-6.02, -4.013, -2.838], [-10.033, -8.027, -2.838], [-2.007, -4.013, -2.838], [-2.007, 0.0, -2.838], [-6.02, 0.0, -2.838], [-4.013, -12.04, -1.419], [-4.013, -8.027, -1.419], [-8.027, -12.04, -1.419], [-8.027, -8.027, -1.419], [-8.027, -4.013, -1.419], [-4.013, -4.013, -1.419], [-4.013, -10.033, 0.0], [-4.013, -6.02, 0.0], [-8.027, -10.033, 0.0], [-8.027, -6.02, 0.0], [-8.027, -2.007, 0.0], [-4.013, -2.007, 0.0], [-6.02, -2.007, 1.419], [-10.033, -10.033, 1.419], [-2.007, -2.007, 1.419], [-6.02, -10.033, 1.419], [-6.02, -6.02, 1.419], [-2.007, -6.02, 1.419], [-6.02, 0.0, 2.838], [-10.033, -8.027, 2.838], [-2.007, 0.0, 2.838], [-6.02, -8.027, 2.838], [-6.02, -4.013, 2.838], [-2.007, -4.013, 2.838], [-4.013, -4.013, 4.257], [-8.027, -12.04, 4.257], [-8.027, -4.013, 4.257], [-4.013, -12.04, 4.257], [-4.013, -8.027, 4.257], [-8.027, -8.027, 4.257], [-4.029, -2.008, 5.714], [-8.009, -10.02, 5.72], [-8.008, -2.021, 5.72], [-4.029, -10.032, 5.714], [-4.08, -6.02, 5.631], [-8.01, -6.02, 5.609], [-10.047, -6.022, 6.91], [-6.068, -6.022, 7.082], [-2.007, -2.066, 7.138], [-10.035, -9.98, 7.137], [-6.013, -1.925, 7.208], [-6.013, -10.12, 7.207], [-10.078, -7.871, 8.466], [-2.053, -4.175, 8.468], [-6.05, -8.018, 8.552], [-6.048, -4.027, 8.552], [-2.002, -0.148, 8.658], [-10.03, -11.897, 8.657], [-8.087, -7.757, 9.939], [-4.072, -7.312, 9.892], [-4.074, -4.737, 9.898], [-8.086, -4.29, 9.936], [-4.016, -11.907, 10.14], [-4.017, -0.14, 10.135], [-7.035, -10.384, 11.499], [-7.03, -1.668, 11.494], [-7.165, -6.024, 11.58], [-2.966, -3.292, 11.621], [-2.971, -8.745, 11.627], [-4.589, -6.026, 12.202], [-4.553, -1.395, 12.268], [-4.557, -10.648, 12.272], [-8.56, -8.432, 12.299], [-8.557, -3.618, 12.296], [-9.901, -6.023, 12.993], [-5.792, -3.702, 13.014], [-9.797, -10.951, 12.939], [-5.796, -8.344, 13.019], [-1.766, -1.088, 12.937], [-7.187, -6.021, 14.063], [-7.188, -10.843, 14.018], [-7.186, -1.199, 14.013], [-3.174, -3.666, 14.062], [-3.175, -8.379, 14.069], [-4.485, -1.211, 14.889], [-4.488, -10.829, 14.895], [-4.507, -6.022, 14.934], [-8.521, -3.603, 14.929], [-8.524, -8.439, 14.934], [-9.863, -10.843, 15.78], [-5.857, -8.417, 15.817], [-9.866, -6.022, 15.803], [-5.854, -3.625, 15.808], [-1.834, -1.198, 15.774], [-3.193, -3.613, 16.731], [-7.197, -1.196, 16.707], [-7.201, -10.84, 16.714], [-3.198, -8.43, 16.741], [-7.21, -6.022, 16.736], [-4.539, -1.204, 17.629], [-4.54, -10.833, 17.64], [-8.559, -8.434, 17.65], [-4.541, -6.024, 17.651], [-8.555, -3.608, 17.635], [-9.91, -6.025, 18.544], [-5.893, -3.608, 18.538], [-1.876, -1.197, 18.528], [-9.908, -10.836, 18.541], [-5.9, -8.435, 18.554], [-3.236, -3.609, 19.43], [-7.244, -1.198, 19.432], [-7.25, -10.84, 19.442], [-3.237, -8.429, 19.452], [-7.249, -6.025, 19.446], [-8.606, -8.436, 20.374], [-4.583, -6.02, 20.35], [-8.592, -3.611, 20.344], [-4.579, -1.202, 20.34], [-4.588, -10.832, 20.367], [-9.948, -6.008, 21.272], [-5.937, -3.611, 21.278], [-1.918, -1.216, 21.264], [-9.953, -10.83, 21.302], [-5.942, -8.435, 21.308]]}}, {"contact_face": "(100)", "contact_strains_percent": [-1.8, -1.8], "area_angstrom2": 80.5, "formula": "Ge74Hf31Ru29", "electron_barrier_eV": 0.41, "hole_barrier_eV": 0.24, "interface_energy_J_per_m2": 1.31, "rough_electron_barriers_at_the_semiconductors_upper_and_lower_faces_from_the_field_in_its_middle_eV": [0.35, 0.47], "k_mesh": [4, 4, 1], "largest_force_eV_per_angstrom": 0.114, "relaxation_settled": true, "thickest_mixed_layer_angstrom": 1.8, "contact_atoms": 60, "contact_atoms_over_3.6_angstrom_from_the_semiconductors": 30, "structure_from_the_learned_potential": {"lattice_angstrom": [[4.013, 8.027, 0.0], [-8.027, 4.013, 0.0], [-0.813, -4.011, 33.075]], "species": ["Hf", "Hf", "Hf", "Hf", "Hf", "Hf", "Hf", "Hf", "Ru", "Ru", "Ru", "Ru", "Ru", "Ru", "Ru", "Ru", "Ge", "Ge", "Hf", "Hf", "Hf", "Hf", "Hf", "Hf", "Ge", "Ge", "Ge", "Ge", "Ge", "Ge", "Ge", "Ge", "Ge", "Ge", "Ge", "Ge", "Ge", "Ge", "Ge", "Ge", "Ge", "Ge", "Ge", "Ge", "Ge", "Ge", "Ge", "Ge", "Ge", "Ge", "Ge", "Ge", "Ge", "Ge", "Ge", "Ge", "Ge", "Ge", "Ge", "Ge", "Ge", "Ge", "Ge", "Ge", "Ge", "Ge", "Ge", "Ge", "Ge", "Ge", "Ge", "Ge", "Ge", "Ge", "Ge", "Ge", "Ge", "Ge", "Ge", "Ge", "Ge", "Ge", "Ge", "Ge", "Ge", "Ge", "Ge", "Ge", "Ge", "Ge", "Hf", "Ge", "Ge", "Ge", "Ge", "Ge", "Ge", "Ru", "Ru", "Ru", "Ru", "Ru", "Hf", "Hf", "Hf", "Hf", "Hf", "Hf", "Hf", "Hf", "Ru", "Ru", "Ru", "Ru", "Ru", "Ru", "Ru", "Ru", "Hf", "Hf", "Hf", "Hf", "Hf", "Hf", "Hf", "Hf", "Ru", "Ru", "Ru", "Ru", "Ru", "Ru", "Ru", "Ru"], "cartesian_positions_angstrom": [[-1.515, 8.774, -13.896], [-6.53, 3.776, -13.878], [2.493, 6.766, -13.87], [-2.517, 1.781, -13.861], [-4.532, 7.785, -13.8], [-3.518, 4.76, -13.8], [-0.518, 5.749, -13.81], [0.481, 2.797, -13.801], [0.502, 7.756, -12.234], [-3.463, 9.791, -12.213], [-5.544, 5.776, -12.224], [-0.526, 0.798, -12.221], [-4.554, 2.766, -12.181], [-2.529, 6.752, -12.202], [-1.526, 3.788, -12.025], [1.497, 4.766, -12.044], [-1.464, 8.741, -10.934], [-6.563, 3.796, -10.887], [2.658, 6.862, -10.622], [-2.648, 1.702, -10.556], [-0.657, 5.916, -10.483], [-3.862, 4.769, -10.34], [0.574, 2.658, -10.471], [-4.201, 7.856, -10.35], [-1.771, 3.77, -8.924], [1.637, 4.932, -9.095], [-1.995, 8.763, -8.464], [-5.546, 6.381, -8.484], [-6.106, 3.316, -8.433], [1.94, 8.127, -8.378], [-3.92, 4.026, -7.296], [-4.041, 7.961, -7.181], [0.054, 4.093, -7.24], [3.974, 7.986, -7.049], [-0.058, 8.107, -7.043], [0.02, 10.119, -5.678], [-3.969, 5.974, -5.707], [-4.063, 9.978, -5.677], [0.032, 2.05, -5.718], [-0.042, 6.044, -5.688], [2.007, 6.02, -4.257], [-2.007, 2.007, -4.257], [-2.007, 6.02, -4.257], [-2.007, 10.033, -4.257], [-6.02, 6.02, -4.257], [2.007, 8.027, -2.838], [-2.007, 4.013, -2.838], [-2.007, 8.027, -2.838], [-6.02, 4.013, -2.838], [-6.02, 8.027, -2.838], [-4.013, 8.027, -1.419], [0.0, 0.0, -1.419], [0.0, 4.013, -1.419], [0.0, 8.027, -1.419], [-4.013, 4.013, -1.419], [-4.013, 10.033, 0.0], [0.0, 2.007, 0.0], [0.0, 6.02, 0.0], [0.0, 10.033, 0.0], [-4.013, 6.02, 0.0], [-2.007, 6.02, 1.419], [-2.007, 10.033, 1.419], [-6.02, 6.02, 1.419], [2.007, 6.02, 1.419], [-2.007, 2.007, 1.419], [-2.007, 8.027, 2.838], [-6.02, 4.013, 2.838], [-6.02, 8.027, 2.838], [2.007, 8.027, 2.838], [-2.007, 4.013, 2.838], [0.0, 4.013, 4.257], [0.0, 8.027, 4.257], [-4.013, 4.013, 4.257], [-4.013, 8.027, 4.257], [0.0, 0.0, 4.257], [-0.068, 5.995, 5.641], [0.036, 10.046, 5.755], [-3.974, 5.991, 5.739], [-3.991, 10.04, 5.652], [-0.051, 2.034, 5.674], [1.964, 5.976, 6.976], [-6.069, 6.033, 7.048], [-2.043, 10.092, 7.131], [-1.956, 2.075, 7.258], [-1.95, 5.785, 7.251], [-2.152, 7.977, 8.463], [2.024, 7.946, 8.474], [-6.307, 4.129, 8.543], [-5.97, 8.018, 8.505], [-1.914, 3.669, 9.28], [0.121, 5.866, 9.262], [-0.183, 8.941, 9.738], [-4.246, 10.821, 9.839], [-3.975, 7.09, 10.026], [-4.682, 4.725, 10.221], [0.397, 3.31, 10.383], [-1.517, 6.924, 11.051], [-5.416, 8.863, 10.96], [-7.233, 4.749, 11.021], [1.687, 7.774, 11.038], [-3.404, 2.757, 11.096], [-2.359, 9.733, 11.191], [-2.41, 4.783, 12.568], [-1.276, 1.846, 12.516], [0.636, 5.695, 12.563], [-6.234, 6.735, 12.651], [-4.368, 10.825, 12.683], [-5.376, 3.728, 12.704], [-0.282, 8.776, 12.729], [-3.362, 7.841, 12.758], [1.686, 7.787, 14.272], [-5.371, 8.79, 14.301], [-3.314, 2.776, 14.292], [-7.35, 4.8, 14.302], [-0.33, 3.771, 14.278], [-4.316, 5.772, 14.332], [-2.333, 9.785, 14.36], [-1.325, 6.755, 14.327], [-4.346, 10.804, 15.964], [-3.332, 7.782, 15.973], [-0.313, 8.782, 15.97], [0.672, 5.766, 15.916], [-6.345, 6.778, 15.943], [-5.337, 3.769, 15.976], [-2.327, 4.768, 15.921], [-1.322, 1.776, 15.916], [-7.352, 4.774, 17.595], [-2.331, 9.798, 17.601], [-3.329, 2.759, 17.59], [1.685, 7.785, 17.571], [-5.344, 8.795, 17.582], [-4.336, 5.773, 17.594], [-1.323, 6.778, 17.588], [-0.323, 3.764, 17.587]]}, "structure_relaxed_in_r2scan": {"lattice_angstrom": [[4.013, 8.027, 0.0], [-8.027, 4.013, 0.0], [-0.832, -4.088, 33.158]], "species": ["Hf", "Hf", "Hf", "Hf", "Hf", "Hf", "Hf", "Hf", "Ru", "Ru", "Ru", "Ru", "Ru", "Ru", "Ru", "Ru", "Ge", "Ge", "Hf", "Hf", "Hf", "Hf", "Hf", "Hf", "Ge", "Ge", "Ge", "Ge", "Ge", "Ge", "Ge", "Ge", "Ge", "Ge", "Ge", "Ge", "Ge", "Ge", "Ge", "Ge", "Ge", "Ge", "Ge", "Ge", "Ge", "Ge", "Ge", "Ge", "Ge", "Ge", "Ge", "Ge", "Ge", "Ge", "Ge", "Ge", "Ge", "Ge", "Ge", "Ge", "Ge", "Ge", "Ge", "Ge", "Ge", "Ge", "Ge", "Ge", "Ge", "Ge", "Ge", "Ge", "Ge", "Ge", "Ge", "Ge", "Ge", "Ge", "Ge", "Ge", "Ge", "Ge", "Ge", "Ge", "Ge", "Ge", "Ge", "Ge", "Ge", "Ge", "Hf", "Ge", "Ge", "Ge", "Ge", "Ge", "Ge", "Ru", "Ru", "Ru", "Ru", "Ru", "Hf", "Hf", "Hf", "Hf", "Hf", "Hf", "Hf", "Hf", "Ru", "Ru", "Ru", "Ru", "Ru", "Ru", "Ru", "Ru", "Hf", "Hf", "Hf", "Hf", "Hf", "Hf", "Hf", "Hf", "Ru", "Ru", "Ru", "Ru", "Ru", "Ru", "Ru", "Ru"], "cartesian_positions_angstrom": [[-1.499, 8.838, -13.965], [-6.511, 3.841, -13.949], [2.512, 6.833, -13.948], [-2.508, 1.826, -13.954], [-4.515, 7.849, -13.908], [-3.506, 4.828, -13.921], [-0.49, 5.825, -13.93], [0.508, 2.853, -13.926], [0.507, 7.82, -12.302], [-3.446, 9.858, -12.251], [-5.532, 5.853, -12.276], [-0.496, 0.876, -12.347], [-4.55, 2.83, -12.263], [-2.546, 6.816, -12.302], [-1.506, 3.843, -12.275], [1.529, 4.82, -12.229], [-1.452, 8.78, -10.966], [-6.524, 3.863, -10.927], [2.66, 7.027, -10.723], [-2.605, 1.878, -10.637], [-0.746, 5.873, -10.622], [-3.749, 4.754, -10.49], [0.556, 2.758, -10.631], [-4.288, 7.916, -10.523], [-1.927, 3.877, -8.695], [1.522, 5.111, -9.422], [-1.951, 8.875, -8.484], [-5.891, 6.952, -8.325], [-6.031, 3.41, -8.425], [2.062, 8.5, -8.44], [-3.922, 3.997, -7.144], [-3.958, 7.981, -7.145], [0.009, 3.902, -7.118], [4.01, 8.006, -7.067], [0.028, 8.102, -7.128], [0.006, 10.043, -5.651], [-3.977, 5.989, -5.682], [-4.054, 9.999, -5.683], [0.004, 1.965, -5.622], [0.001, 6.016, -5.74], [2.007, 6.02, -4.257], [-2.007, 2.007, -4.257], [-2.007, 6.02, -4.257], [-2.007, 10.033, -4.257], [-6.02, 6.02, -4.257], [2.007, 8.027, -2.838], [-2.007, 4.013, -2.838], [-2.007, 8.027, -2.838], [-6.02, 4.013, -2.838], [-6.02, 8.027, -2.838], [-4.013, 8.027, -1.419], [0.0, 0.0, -1.419], [0.0, 4.013, -1.419], [0.0, 8.027, -1.419], [-4.013, 4.013, -1.419], [-4.013, 10.033, 0.0], [0.0, 2.007, 0.0], [0.0, 6.02, 0.0], [0.0, 10.033, 0.0], [-4.013, 6.02, 0.0], [-2.007, 6.02, 1.419], [-2.007, 10.033, 1.419], [-6.02, 6.02, 1.419], [2.007, 6.02, 1.419], [-2.007, 2.007, 1.419], [-2.007, 8.027, 2.838], [-6.02, 4.013, 2.838], [-6.02, 8.027, 2.838], [2.007, 8.027, 2.838], [-2.007, 4.013, 2.838], [0.0, 4.013, 4.257], [0.0, 8.027, 4.257], [-4.013, 4.013, 4.257], [-4.013, 8.027, 4.257], [0.0, 0.0, 4.257], [-0.07, 5.994, 5.632], [0.019, 10.047, 5.751], [-3.994, 5.995, 5.71], [-3.992, 10.04, 5.638], [-0.051, 2.038, 5.678], [1.976, 5.994, 6.969], [-6.054, 6.066, 7.052], [-2.065, 10.087, 7.149], [-1.968, 2.077, 7.257], [-1.975, 5.729, 7.178], [-2.156, 7.904, 8.422], [2.029, 7.938, 8.499], [-6.327, 4.16, 8.543], [-5.916, 8.078, 8.498], [-1.902, 3.647, 9.3], [0.056, 5.85, 9.22], [-0.251, 8.958, 9.739], [-4.22, 10.752, 9.796], [-3.942, 7.074, 10.03], [-4.669, 4.726, 10.174], [0.454, 3.337, 10.343], [-1.492, 6.962, 11.055], [-5.397, 8.836, 11.006], [-7.219, 4.764, 10.99], [1.644, 7.745, 11.018], [-3.4, 2.756, 11.108], [-2.366, 9.756, 11.223], [-2.387, 4.781, 12.539], [-1.277, 1.824, 12.51], [0.645, 5.692, 12.57], [-6.251, 6.718, 12.663], [-4.376, 10.825, 12.667], [-5.372, 3.735, 12.691], [-0.279, 8.784, 12.743], [-3.369, 7.829, 12.761], [1.688, 7.78, 14.284], [-5.37, 8.79, 14.305], [-3.317, 2.775, 14.292], [-7.357, 4.779, 14.309], [-0.331, 3.752, 14.255], [-4.328, 5.767, 14.324], [-2.339, 9.79, 14.366], [-1.326, 6.754, 14.301], [-4.35, 10.799, 15.943], [-3.342, 7.78, 15.966], [-0.322, 8.778, 15.961], [0.67, 5.764, 15.913], [-6.349, 6.772, 15.939], [-5.34, 3.764, 15.961], [-2.331, 4.76, 15.906], [-1.334, 1.765, 15.898], [-7.35, 4.776, 17.592], [-2.335, 9.786, 17.591], [-3.336, 2.755, 17.577], [1.672, 7.774, 17.573], [-5.345, 8.779, 17.572], [-4.333, 5.763, 17.586], [-1.336, 6.765, 17.57], [-0.333, 3.76, 17.572]]}}], "notes_on_the_results": {"notes": ["at hole barriers under 0.02 eV the Fermi level is inside r²SCAN's own valence band, whose holes may hold the barrier up", "in 1 of its 2 cells the two crystals have mixed, so the interface isn't abrupt: the barrier there is that of the mixed layer found, and not of the contact's own crystal and face, and the interface energy includes the heat of that reaction, as far as this thin cell and short search let it go", "the search could add or remove atoms at the chemical potentials given, as if from a reservoir, and the interface energy includes what that gained; had the two crystals been their only source, with pure elements left over, the same cells would give 1.42 J/m², or less if those elements reacted in turn"]}, "run_times": ["structure search with the learned potential PET-MAD, 2 runs (134 to 181 atoms): 750 to 842 s each on 16 vCPUs (AMD EPYC).", "r²SCAN relaxation in our DFT code (181 atoms): 151 s on 60 vCPUs (AMD EPYC).", "r²SCAN single point in our DFT code (181 atoms): 484 s on 60 vCPUs (AMD EPYC).", "r²SCAN relaxation in our DFT code (134 atoms): 331 s on 16 vCPUs (AMD EPYC).", "r²SCAN single point in our DFT code (134 atoms): 447 s on 16 vCPUs (AMD EPYC)."]}